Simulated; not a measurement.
{"formula": "Na2Se3", "space_group": "Pnma", "property": "point defect", "of": {"defect": "S on Se's site", "site": ["Se", "4c", 0.2455, 0.25, 0.843]}, "method": {"name": "r²SCAN supercell at one k-point, searched from several starting structures in PBEsol, corrected for its size, and set against HSE06's band edges", "program": "VASP 6.6.1, with our DFT code for the band edges and the permittivity, and pydefect 0.10.1 for the correction"}, "notes": ["An electron that might trap itself beside it wasn't sought. Only the nearest neighbours are listed, so longer bonds may be left out."], "caution": "Some of these results are doubtful; see the notes after them.", "structure": {"cell": {"a": 14.012, "b": 8.409, "c": 4.204}, "sites": [["Na", "8d", 0.1216, 0.0265, 0.2003], ["Se", "4c", 0.0204, 0.25, 0.647], ["Se", "4c", 0.2455, 0.25, 0.843], ["Se", "4c", 0.3813, 0.25, 0.197]], "relaxed_in": "r²SCAN", "starting_structure": "a guess, made by putting other elements into another crystal's structure, and relaxing or resizing it with learned potentials"}, "values": {"host_band_gap_eV": 1.4, "stable_charges": [0], "further_charges_may_be_stable": true, "transition_levels": [], "formation_energy_with_fermi_level_at_valence_band_top_eV": {"0": 0.07}, "formation_energy_with_fermi_level_in_mid_gap_eV": 0.07, "growth_for_these_energies": {"favours_the_defect": "most", "chemical_potentials_from_elements_at_0_K_eV": {"S": -0.12, "Se": -0.07}, "in_equilibrium_with": ["solid Na₂Se₂ from the Materials Project", "solid Na₂SeS₃ (structure by analogy)"]}}, "ground_state": {"method": "r²SCAN", "program": "our DFT code", "energy_above_hull_meV_per_atom": 0, "magnetic_order": "none"}, "notes_on_the_results": {"notes": ["Charges from +2 to −2 were calculated, in a supercell of 80 atoms whose images lie 11.9 Å apart. There, at one mean-value k-point, away from Γ, VASP relaxed 17 defect structures with PBEsol, and then, with r²SCAN, the best at each charge that the defect held. A relaxation stops, often at its first step in the second functional, once it is predicted to gain under 4 meV more in the first or 8 meV in the second, and that gain is counted. One that runs out of steps may have up to 50 meV left. The size correction (after Kumagai and Oba) uses a static permittivity of 6.0 to 18.8 by axis. Of three sites it is on the one that is lowest at a charge of 0, by 0.02 and 0.12 eV in PBEsol. Its other charges were started only there, and on another site its levels may differ.", "Aligned by the mean electrostatic potential, HSE06's valence-band top lies 0.36 eV below r²SCAN's, and its conduction-band bottom 0.24 eV above r²SCAN's, whose gap is 0.79 eV with the supercell's settings. Unless it is said below, a deep level stays put while those edges move, so its depth changes by that edge's shift.", "At a charge of 0, it has 1 Se at 2.25 Å, where Se had 1 Se at 2.42 Å. At a charge of −2, it has 1 Se at 2.23 Å, where Se had 1 Se at 2.42 Å, and lies 0.4 Å off the site.", "The following capture's numbers are only for information, and aren't settled, since the energy of one of its two charges isn't. At a charge of −2 the defect can capture a hole from the valence-band top, which frees 1.23 eV. Its luminescence isn't settled, since with the atoms held the charge of −1 didn't stay on the defect, so these numbers are only for information. The atoms then move, by 5.4 amu^½ Å in mass-weighted distance, and give 0.38 eV to phonons, so the emission peaks at 0.85 eV. Of that relaxation, 0.06 eV is the correction for the cell's size, mostly for the ions' polarisation beyond it. The motion and its forces are only those within the cell. By the forces that set off that motion, the phonons' mean energy is 17 meV, and so the Huang–Rhys factor is 22. That makes the band 0.19 eV wide at half its height in the cold, and 0.34 eV at 300 K. The two states' parabolas cross 0.47 eV up, which is the classical barrier to capture without light. Any error in HSE06's gap passes into these energies. This capture is at the level (−1/−2), 1.23 eV above the valence-band top and 0.16 eV below the conduction-band bottom. That isn't among the levels above, since the state at a charge of −1 misses being stable by 0.00 eV where it comes nearest. In that state, with one unpaired electron and 80% of the atoms' spin on four Se, it has 1 Se at 2.25 Å, where Se had 1 Se at 2.42 Å, and lies 0.3 Å off the site.", "At a charge of −2, but for the move of the conduction-band bottom to HSE06's, electrons are bound hardly more deeply than in the perfect crystal, if at all, and may lie on the host. So that charge isn't counted. Whether a charge more negative than 0 is stable isn't known, since that turns on an energy that this method can't give.", "These numbers aren't settled, and are only for information. With the Fermi level at the valence-band top, the formation energy came out at 1.30 eV at a charge of −1 and 2.54 eV at −2. Counted from the valence-band top, the runs put the level (0/−2) at 1.24 eV.", "The remaining notes are on the crystal's structure and ground state.", "Learned potentials relaxed some other structures of this formula and put them higher, and DFT didn't calculate them, so one may still be lower.", "At its size, the gap in r²SCAN is typically 20 to 40% too narrow, by our tests, and can be under half the real one."], "on_the_method": {"known_error": "This sort of defect wasn't checked systematically, but donors' levels deeper than 0.1 eV were 0.4 eV from measured ones on average, and anion vacancies' 0.6 eV; formation energies were 0.5 eV off for Schottky and Frenkel pairs, nearly all in halides, and a like calculation of neutral oxygen vacancies was 0.8 eV off."}}, "run_times": {"this_property": ["Our DFT code, r²SCAN single point (20 atoms, 30 k-points): 29 s on 4 vCPUs (Intel Xeon).", "Our DFT code, HSE06 single point with band energies (20 atoms, 32 k-points, bands at 2 k-points): 2.7 min on 32 vCPUs (Intel Xeon).", "Our DFT code, r²SCAN single point with band energies (20 atoms, 42 k-points, bands at 4 k-points): 45 s on 4 vCPUs (Intel Xeon).", "Our DFT code, r²SCAN DFPT Γ-point phonons, permittivity and Born charges with their ground state (20 atoms, 48 k-points, further k-points of its own for the field's response): 3.3 min on 16 vCPUs (Intel Xeon).", "Our DFT code, r²SCAN DFPT Γ-point phonons with their ground state (20 atoms, 180 k-points): 4.6 min on 16 vCPUs (Intel Xeon).", "pydefect, finite-size charge corrections, 18 runs: 2 to 5 s each on 4 vCPUs (AMD EPYC), summing to 54 s.", "Its runs, timed or not, include those on the perfect crystal, and any on an element, but not those behind its hull of competing phases."]}}